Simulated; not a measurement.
{"formula": "NiTeO4", "space_group": "P2_1/c", "property": "effective masses", "method": {"name": "r²SCAN+U without spin–orbit coupling or phonons, as the bare bands' conductivity masses, averaged over each edge's carriers at 300 K", "program": "The DFT code and BoltzTraP2 26.3.1"}, "notes": ["A carrier's mass is the harmonic mean over directions.", "The distance to the next band is the least at one k-point, among the states within 0.1 eV of the edge.", "The moments are held in their order, which a real crystal may have lost at 300 K. Another order, even of nearly the same energy, can halve or double a heavy mass.", "These masses can depend strongly on the U, and with the same U two codes differed by a quarter in one of our tests. Real carriers in such a crystal may hop as small polarons, which are left out.", "The remaining notes are on the crystal's structure and ground state.", "In our tests on oxides of divalent Mn or Ni, the gap in r²SCAN with a U was mostly too narrow, by up to 1.8 eV.", "r²SCAN+U can choose the wrong magnetic order, or give one to a crystal that really has none."], "caution": "Some of these results are doubtful; see the notes after them.", "values": {"electron_mass_mₑ": 0.43, "electron_masses_by_direction_mₑ": {"at 3° from c": 0.38, "at 3° from the normal to the bc plane": 0.42, "along b": 0.49}, "electron_density_of_states_mass_mₑ": 0.42, "effective_density_of_conduction_states_at_300_K_per_cm3": 6.8e+18, "distance_to_the_next_conduction_band_of_its_spin_eV": 1.05, "hole_mass_mₑ": 6.6, "hole_masses_by_direction_mₑ": {"along b": 3.5, "at 9° from c": 7.8, "at 9° from the normal to the bc plane": 28}, "hole_density_of_states_mass_mₑ": 13, "effective_density_of_valence_states_at_300_K_per_cm3": 1.2e+21, "distance_to_the_next_valence_band_of_its_spin_eV": 0.0}, "structure": {"cell": {"a": 5.547, "b": 4.662, "c": 5.568, "beta": 113.33}, "sites": [["Ni", "2a", 0, 0, 0], ["Te", "2d", 0.5, 0, 0.5], ["O", "4e", 0.1748, 0.1823, 0.3617], ["O", "4e", 0.3518, 0.7187, 0.6706]], "relaxed_in": "r²SCAN+U (U = 2.4 eV on Ni)", "starting_structure": "a calculated one from the Materials Project"}, "ground_state": {"method": "r²SCAN+U", "program": "dft", "energy_above_hull_meV_per_atom": 0, "magnetic_order": "antiferromagnetic"}, "notes_on_the_results": {"notes": ["Two bands of one spin meet at the valence top.", "The magnetic cell is twice as large as the crystal's primitive cell. That folds the bands, so the next band can be the same one, brought from another wavevector."], "on_the_method": {"known_error": "We have no test on magnets or on bands as narrow as its holes', whose masses depend strongly on the functional and the U, and whose real carriers often hop as small polarons."}}, "run_times": {"this_property": ["r²SCAN+U single point with band energies, 7 runs (24 atoms, 144 k-points, spin-polarised): from 21 s (bands at 1 k-point) to 63 s (bands at 320 k-points) on 16 vCPUs (AMD EPYC), summing to 5.2 min.", "BoltzTraP2, band interpolation and Boltzmann transport (24 atoms, 16 bands, 627 irreducible k-points): 37 s on 4 vCPUs (AMD EPYC).", "Together these used 86 vCPU-minutes."]}}